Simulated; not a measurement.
{"formula": "La3Ga3Al2SnO14", "space_group": "P321", "property": "spin–orbit splittings at the band edges", "method": {"name": "r²SCAN with spin–orbit coupling", "program": "dft", "known_error": "In our tests on 11 semiconductors with no atom heavier than tellurium, r²SCAN's split-off energies were typically 5% under the measured ones (in Carrier and Wei, arXiv:cond-mat/0403409), while its gaps are usually too narrow, and its spin splittings have had only one test against measurement (Sakano et al., arXiv:1205.3005)."}, "notes": ["The bands, and so the gap, were made self-consistent with spin–orbit coupling, with no atom moved.", "Coordinates of k are in the reciprocal axes of the conventional cell.", "The remaining notes are on the crystal's structure and ground state.", "The gap in r²SCAN is typically 20 to 30% too narrow, by our tests."], "values": {"r²SCAN_gap_without_the_coupling_eV": 4.49, "r²SCAN_gap_with_the_coupling_eV": 4.47, "valence_top_at": "near k = (0, 0, 0.46)", "conduction_bottom_at": "Γ", "valence_spin_splitting_meV": 7, "valence_spin_splitting_coefficient_α_eV_Å": 0.06, "conduction_spin_splitting_meV": 0, "conduction_spin_splitting_coefficient_α_eV_Å": "under 0.05"}, "structure": {"cell": {"a": 8.248, "c": 5.129}, "sites": [["La", "3e", 0.4299, 0, 0], ["Ga", "3f", 0.7525, 0, 0.5], ["Al", "2d", "1/3", "2/3", 0.4638], ["Sn", "1a", 0, 0, 0], ["O", "2d", "1/3", "2/3", 0.8024], ["O", "6g", 0.0857, 0.2286, 0.7603], ["O", "6g", 0.1529, 0.6877, 0.3126]], "relaxed_in": "r²SCAN", "starting_structure": "a calculated one from the Materials Project"}, "ground_state": {"method": "r²SCAN", "program": "dft", "energy_above_hull_meV_per_atom": 17, "magnetic_order": "none"}, "notes_on_the_results": {"notes": ["Without the coupling, neither edge is a threefold level that lies clear of the other bands, so no split-off energy is given.", "Spins at the valence edge: the band's two branches lie 6.6 meV apart. The edge lies 0.051 Å⁻¹ from A, where time reversal makes them meet, and 2.0 meV higher than the band there. Near A they part by 2αk, with a linear coefficient α of 0.06 eV Å along [0 0 1] and next to nothing across it. The spins keep mostly to one axis, along [0 0 1]. Their component along it makes up 100% of their squared length, with each direction of k weighted by its splitting squared. Rashba's pattern makes up 0% of the spins' squared length, with the same weights.", "Spins at the conduction edge: the band's two branches lie within 1 meV of each other. Near Γ they have no splitting that is linear in k, or one with a coefficient under 0.05 eV Å."]}, "run_times": {"this_property": ["r²SCAN+SOC single point with band energies (23 atoms, 36 k-points, with a search for the band edges over many further k-points): 65 s on 16 vCPUs (AMD EPYC)."]}}